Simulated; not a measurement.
{"formula": "Sr3Rh3P", "space_group": "C2/m", "property": "orbital make-up of the electronic states", "method": {"name": "r²SCAN, with Löwdin's projections of the states", "program": "our DFT code", "known_error": "In our tests on 61 crystals, our DFT code and VASP agreed within 0.05 eV on a centre and 1 point on a share nine times in ten, but another choice of orbitals often changes a share by 10 to 60% of itself, and typically moves a centre by 0.1 eV, or by 0.3 for an early metal's d and 0.7 for a metal's p."}, "notes": ["Our DFT code projects the states on free atoms' orbitals, made orthogonal by Löwdin's method, and our own script averages over energy, so counts and shares are approximate.", "A shell's centre is the mean energy of the middle 80% of its filled states, over all its element's atoms, and its marks are the means around their 10% and 90% points. Its count includes its share of the bonds, so a formally empty shell has one too.", "Energies are from the Fermi level, and states are counted down to −12 eV, or −17 for P 3p. A shell may have gaps between its marks, so its centre is a mean and needn't be a level. Weight in a distant band can pull a mark far out, and the centre too.", "Densities of states are of both spins, and are converged to about 5%, except beside narrow peaks and in dips. Those at the Fermi level are averaged over about 0.1 eV, so beside a steep edge they take in its tail.", "The rest of the states lies in shells that aren't named, such as most elements' outer s, or in no orbital, as between the atoms. Most metals' empty p shells aren't projected on, so their neighbours' counts and shares take in part of that weight.", "The empty d shell of Sr is projected on for the shares, and not for the counts.", "The d shell of Sr is wide enough to take in part of the neighbours' states, so its weight at the Fermi level can be too high."], "values": {"filled_shells": {"Rh 4d": {"electrons_per_atom": 8.7, "centre_eV": -2.13, "lower_mark_eV": -4.1, "upper_mark_eV": -0.8}, "P 3p": {"electrons_per_atom": 3.8, "centre_eV": -4.3, "lower_mark_eV": -5.7, "upper_mark_eV": -1.0}}, "states_at_the_fermi_level_per_eV_per_atom": 0.47, "mean_states_per_eV_per_atom_in_ranges_from_the_fermi_level": {"−1.5 to 0 eV": 0.91, "−0.3 to 0 eV": 0.55, "0 to 0.3 eV": 0.49, "0 to 1.5 eV": 0.5}, "shares_at_the_fermi_level_percent": {"Rh 4d": 42, "Sr 4d": 29, "P 3p": 7, "the rest": 22}, "states_at_the_fermi_level_per_eV_per_atom_of_its_element": {"Sr 4d": 0.32, "Rh 4d": 0.47, "P 3p": 0.24}}, "structure": {"cell": {"a": 11.19, "b": 4.373, "c": 14.829, "beta": 109.56}, "sites": [["Sr", "4i", 0.0152, 0, 0.3833], ["Sr", "4i", 0.1052, 0, 0.9257], ["Sr", "4i", 0.2392, 0, 0.2254], ["Rh", "4i", 0.292, 0, 0.4576], ["Rh", "4i", 0.4212, 0, 0.917], ["Rh", "4i", 0.4257, 0, 0.7481], ["P", "4i", 0.2645, 0, 0.6054]], "relaxed_in": "r²SCAN", "starting_structure": "a calculated one from the Alexandria database"}, "ground_state": {"method": "r²SCAN", "program": "our DFT code", "energy_above_hull_meV_per_atom": 35, "magnetic_order": "none"}, "notes_on_the_results": {"notes": ["Within 1.5 eV of the Fermi level the density of states, per eV and atom and averaged over about 0.1 eV, is highest (1.62) at the lower end of that range. Within 1.5 eV of the Fermi level it is lowest (0.40) at +0.40 eV."]}, "run_times": {"this_property": ["Our DFT code, r²SCAN single point with density of states, 2 runs (14 atoms, 9×9×9 k-mesh, 16×16×16 k-mesh for the density of states): 3.6 to 4.0 min each on 16 vCPUs (AMD EPYC).", "Of these, the runs added for the analysis of the shells (methods run: r²SCAN) used 58 vCPU-minutes.", "Of these, the runs added for the analysis of the Fermi level (methods run: r²SCAN) used 63 vCPU-minutes.", "A calculation may also rest on runs that weren't added for it."]}}